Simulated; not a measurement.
{"formula": "Sm(IO3)3·2H2O", "space_group": "P-1", "property": "band gap", "method": {"name": "HSE06, without phonons or spin–orbit coupling, but for the values that name the coupling", "program": "our DFT code"}, "notes": ["Real 4f levels can lie within the gap, and absorb light below it.", "Coordinates of k are in the reciprocal axes of the conventional cell.", "The remaining notes are on the crystal's structure and ground state.", "Sm is calculated as trivalent, with its 4f electrons held in the core, so their moment and levels are left out. Its PAW file is pslibrary's, regenerated with an added f projector that was set by agreement with VASP.", "Sm's empty 4f level may really lie below the conduction band, and narrow the gap.", "The ground state's values with spin–orbit coupling are our DFT code's without it, plus the changes that VASP finds in r²SCAN, since our DFT code can't add it with our PAW files that hold 4f electrons in the core."], "values": {"band_gap_eV": 5.12, "gap_type": "direct", "valence_top_at": "zone-boundary point k = (0.5, 0, 0)", "conduction_bottom_at": "zone-boundary point k = (0.5, 0, 0)", "least_direct_gap_eV": 5.12, "band_gap_with_spin_orbit_eV": 5.08, "least_direct_gap_with_spin_orbit_eV": 5.08}, "structure": {"cell": {"a": 7.064, "b": 7.091, "c": 10.577, "alpha": 93.65, "beta": 104.86, "gamma": 109.51}, "sites": [["Sm", "2i", 0.1215, 0.4122, 0.2905], ["H", "2i", 0.1147, 0.2571, 0.9014], ["H", "2i", 0.1928, 0.0766, 0.8949], ["H", "2i", 0.1831, 0.006, 0.3098], ["H", "2i", 0.2953, 0.0815, 0.2033], ["I", "2i", 0.2838, 0.7319, 0.035], ["I", "2i", 0.2761, 0.3551, 0.6722], ["I", "2i", 0.3097, 0.8557, 0.5708], ["O", "2i", 0.0945, 0.6346, 0.1269], ["O", "2i", 0.0916, 0.8642, 0.629], ["O", "2i", 0.1072, 0.8125, 0.9124], ["O", "2i", 0.1508, 0.7465, 0.3989], ["O", "2i", 0.2281, 0.1218, 0.2656], ["O", "2i", 0.2181, 0.558, 0.7507], ["O", "2i", 0.2359, 0.2235, 0.8953], ["O", "2i", 0.2888, 0.4696, 0.523], ["O", "2i", 0.3991, 0.1194, 0.5458], ["O", "2i", 0.4449, 0.9742, 0.1373], ["O", "2i", 0.4445, 0.5467, 0.2379]], "relaxed_in": "r²SCAN+rVV10", "starting_structure": "a calculated one from the Materials Project"}, "ground_state": {"method": "r²SCAN+rVV10", "program": "our DFT code", "energy_above_hull_meV_per_atom": 0, "band_gap_eV": 4.13, "band_gap_with_spin_orbit_eV": 4.09, "magnetic_order_without_4f_moments": "none"}, "notes_on_the_results": {"notes": ["The gap with spin–orbit coupling is HSE06's, less the 0.04 eV that the coupling takes from the gap in VASP's r²SCAN on this structure. That is only an estimate. The least direct gap with it is estimated in the same way. The coupling can't be added in our DFT code, since our PAW files with 4f electrons in the core are only scalar-relativistic."], "on_the_method": {"known_error": "In our tests on crystals other than halides to which it gave 4 to 6 eV, HSE06 missed 14 measured band gaps by 0.4 eV on average, nearly always too narrow, and 28 edges of absorption by as much, either way."}}, "run_times": {"this_property": ["Our DFT code, HSE06 single point with band energies (38 atoms, 18 k-points, bands at 7 k-points): 7.2 min on 16 vCPUs (AMD EPYC)."]}}